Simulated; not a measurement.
{"formula": "Ti2Se3", "space_group": "C2/c", "property": "electric field gradients and quadrupole couplings", "method": {"name": "r²SCAN", "program": "dft", "known_error": "In our tests on 74 crystals, none a known magnet or with a U, 83 quadrupole couplings lay typically 10% from the measured ones, but small ones can be far off, and in four salts with nearly degenerate d orbitals Fe's Mössbauer splittings were mostly 1.6 to 3 times too large."}, "notes": ["The gradients are for atoms at rest. Vzz is the tensor's principal value of largest size. A coupling is the size of eQVzz/h, for the isotope's tabulated quadrupole moment Q (Stone, IAEA, INDC(NDS)-0833, 2021). A site's number counts its element's sites in the structure's order.", "The gradients are those of the magnetic state, whose order, uneven filling of the orbitals or slight distortion can give a site a gradient or an asymmetry that the structure's symmetry forbids. Where it makes a site's atoms differ, the largest is given. An NQR line leaves out the hyperfine field of that order, which would split it.", "The remaining notes are on the crystal's structure and ground state.", "Without a U, r²SCAN can turn an insulating sulfide or selenide with moments into a metal, as r²SCAN did GaV₄S₈ in our tests, though most such metals had no gap in HSE06 either.", "r²SCAN can give a metal moments that are too large, or that the real one lacks, and can choose the wrong order."], "caution": "Some of these results are doubtful; see the notes after them.", "structure": {"cell": {"a": 6.369, "b": 10.889, "c": 6.245, "beta": 108.45}, "sites": [["Ti", "4e", 0, 0.2399, 0.25], ["Ti", "4e", 0, 0.928, 0.25], ["Se", "4c", 0.25, 0.25, 0], ["Se", "8f", 0.2412, 0.4178, 0.4987]], "relaxed_in": "r²SCAN", "starting_structure": "a calculated one from the Alexandria database"}, "values": {"sites": {"Ti1": {"Vzz_1e21_V_per_m2": 3.17, "asymmetry": 0.05, "Vzz_axis": "towards a neighbouring Se", "isotope": "49Ti", "quadrupole_coupling_size_MHz": 18.9, "highest_NQR_line_MHz": 4.06}, "Ti2": {"Vzz_1e21_V_per_m2": -2.79, "asymmetry": 0.36, "Vzz_axis": "at 73° to its shortest bond (to Se)", "isotope": "49Ti", "quadrupole_coupling_size_MHz": 16.7, "highest_NQR_line_MHz": 3.52}, "Se1": {"Vzz_1e21_V_per_m2": -11.6, "asymmetry": 0.38}, "Se2": {"Vzz_1e21_V_per_m2": -2.09, "asymmetry": 0.61}}}, "ground_state": {"method": "r²SCAN", "program": "dft", "energy_above_hull_meV_per_atom": 85, "magnetic_order": "antiferromagnetic"}, "notes_on_the_results": {"notes": ["At Se1 and Se2, a coarser mesh of k-points may change the gradient by up to a quarter, or by 0.04 × 10²¹ V/m² where it is small.", "The remaining notes are on the crystal's structure and ground state.", "The crystal lies 85 meV per atom above another structure of this formula, one from OQMD in space group P2_1/m."]}, "run_times": {"this_property": ["r²SCAN single point with electric field gradients, 2 runs (20 atoms, spin-polarised): 88 s (256 k-points) and 2.1 min (500 k-points) on 16 vCPUs (Intel Xeon)."]}}